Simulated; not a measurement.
{"formula": "TiFeAl2", "space_group": "F-43m", "property": "phonon spectrum", "method": {"name": "harmonic phonons by finite displacements in r²SCAN", "program": "The DFT code for the forces and phonopy 4.13 for the dynamical matrices, with our own scripts for the force constants, their interpolation and the sums", "known_error": "In our tests on crystals that r²SCAN makes magnetic metals, the highest optical frequency at Γ, without any longitudinal shift, was typically 4% from the measured one and at worst 19% (12 crystals), but it gave a stable ferromagnet (hcp Co) a large imaginary mode in two programs. Those tests had phonopy's usual interpolation, and not this one, which hasn't been tested against measurement. It's least sure for the softest sound waves, which it can make too stiff or too soft, and so for the displacements, above all in layers, chains or molecules."}, "notes": ["The force constants are from frozen waves at 4 distinct wavevectors, on a superlattice that is at least 8 Å across.", "Its magnetic state has less symmetry than its space group, as has any distortion that comes with it, which can split modes, and where it makes two kinds of one named point, the softer is listed.", "The electrons are smeared by 0.15 eV, which weakens any anomaly that comes from the Fermi surface.", "On a superlattice under 10 Å across the displacements may be off by 5% or more, since it has few of the long waves on which they rest.", "The sums over the modes are given whether or not the crystal survives to each temperature, and leave out anharmonicity, thermal expansion, the electrons' part and the spins' part.", "The k-points can move a metal's low modes far: in our tests a denser mesh raised one by half in one metal, and made a large imaginary one real in another.", "An instability that the Fermi surface causes between the calculated wavevectors could be missed, as could a weak one to a uniform strain.", "The Debye temperature is that of a Debye spectrum with the same mean frequency, and can lie far from the usual one, which rests on the sound waves.", "The remaining notes are on the crystal's structure and ground state.", "r²SCAN puts the magnetic metals Cr, Fe and Co too low in energy beside many of their compounds, so one that has been made can seem unstable, most of all where that element is among its competing phases.", "r²SCAN can give a metal moments that are too large, or that the real one lacks, and can choose the wrong order."], "caution": "Some of these results are doubtful; see the notes after them.", "structure": {"cell": {"a": 6.036}, "sites": [["Ti", "4a", 0, 0, 0], ["Fe", "4c", 0.25, 0.25, 0.25], ["Al", "4b", 0.5, 0.5, 0.5], ["Al", "4d", 0.75, 0.75, 0.75]], "relaxed_in": "r²SCAN", "starting_structure": "a calculated one from the Open Quantum Materials Database"}, "values": {"has_imaginary_modes": false, "highest_frequency_cm-1": 419, "optical_frequencies_at_gamma_cm-1": [192, 192, 193, 294, 294, 298, 385, 385, 394], "frequencies_at_zone_boundary_cm-1": {"X": [115, 122, 193, 198, 214, 258, 265, 267, 334, 343, 413, 416], "L": [135, 135, 152, 152, 211, 217, 291, 291, 296, 389, 402, 402]}, "dispersion_cm-1": {"(ζ, 0, 0)": {"ζ = 0": [0, 0, 0, 192, 192, 193, 294, 294, 298, 385, 385, 394], "ζ = 1/4*": [67, 67, 83, 181, 181, 210, 291, 295, 297, 384, 390, 396], "ζ = 1/2*": [124, 127, 151, 156, 158, 248, 287, 290, 292, 376, 400, 404], "ζ = 3/4*": [126, 131, 174, 176, 198, 262, 276, 278, 307, 361, 409, 412], "ζ = 1": [115, 122, 193, 198, 214, 258, 265, 267, 334, 343, 413, 416]}, "(ζ, ζ, 0)": {"ζ = 0": [0, 0, 0, 192, 192, 193, 294, 294, 298, 385, 385, 394], "ζ = 1/4*": [50, 93, 135, 173, 195, 200, 291, 293, 297, 385, 391, 398], "ζ = 1/2*": [84, 150, 173, 192, 203, 220, 272, 283, 304, 391, 395, 405], "ζ = 3/4*": [106, 161, 181, 199, 202, 245, 259, 271, 325, 367, 407, 413], "ζ = 1": [115, 122, 193, 198, 214, 258, 265, 267, 334, 343, 413, 416]}, "(ζ, ζ, ζ)": {"ζ = 0": [0, 0, 0, 192, 192, 193, 294, 294, 298, 385, 385, 394], "ζ = 1/8*": [43, 44, 91, 190, 191, 193, 293, 294, 297, 385, 387, 395], "ζ = 1/4*": [81, 83, 164, 183, 184, 196, 292, 293, 295, 386, 393, 399], "ζ = 3/8*": [113, 117, 167, 170, 195, 219, 290, 291, 294, 385, 399, 404], "ζ = 1/2": [136, 140, 149, 152, 211, 219, 291, 292, 296, 384, 401, 406]}}, "density_of_states": {"bin_width_cm-1": 25, "percent_of_modes": [0, 0, 1, 2, 5, 8, 9, 11, 9, 4, 8, 13, 5, 1, 2, 12, 11]}, "mean_frequency_cm-1": 256, "mean_frequency_by_element_cm-1": {"Ti": 248, "Fe": 181, "Al": 298}, "debye_temperature_of_the_mean_frequency_K": 491, "widest_gap_cm-1": 9, "branch_groups": [{"branches": 9, "range_cm-1": [0, 334], "kinetic_energy_percent": {"Al": 39, "Fe": 33, "Ti": 28}}, {"branches": 3, "range_cm-1": [343, 419], "kinetic_energy_percent": {"Al": 83, "Ti": 16}}], "zero_point_energy_meV_per_atom": 47.6, "vibrational_free_energy_meV_per_atom": {"50 K": 47, "100 K": 46, "200 K": 35, "298 K": 15, "600 K": -86, "1000 K": -279}, "vibrational_entropy_J_per_K_mol_atoms": {"50 K": 1.0, "100 K": 5.3, "200 K": 15.4, "298 K": 23.5, "600 K": 39.7, "1000 K": 52.2}, "isochoric_heat_capacity_J_per_K_mol_atoms": {"50 K": 2.9, "100 K": 10.2, "200 K": 18.7, "298 K": 21.7, "600 K": 24.1, "1000 K": 24.6}, "isochoric_specific_heat_at_298_K_J_per_g_K": 0.551, "mean_on_site_force_constant_N_per_m": {"Ti": 196, "Fe": 116, "Al": 157}, "rms_displacement_along_one_axis_at_298_K_Å": {"Ti": 0.07, "Fe": 0.075, "Al": 0.079}, "rms_displacement_along_one_axis_at_0_K_Å": {"Ti": 0.041, "Fe": 0.043, "Al": 0.05}}, "ground_state": {"method": "r²SCAN", "program": "dft", "energy_above_hull_meV_per_atom": 87, "magnetic_order": "antiferromagnetic"}, "notes_on_the_results": {"notes": ["For the interpolation, each force constant is shared among its pair's periodic images, with weights that fall as the seventh power of their distance, and the shares are then adjusted to meet Born and Huang's conditions of rotational invariance and zero stress. That leaves the modes at the superlattice's own wavevectors as they were calculated.", "The zone's boundary is listed only where a wave doubles the cell. The softest mode there has 42% of its kinetic energy on Al, 36% on Fe and 22% on Ti, and moves the atoms mostly across the wavevector. Al moves furthest.", "It's calculated as a metal, without LO–TO splitting, so if the real crystal has a gap, the top of each band of modes may be too low.", "The forces are those of its calculated antiferromagnetic order at 0 K.", "The dispersion's lines are in the reciprocal axes of the conventional cell, and run from Γ up to the wave that doubles the primitive cell. A point with * is interpolated, which is least sure for the lowest branches, and can make a real mode imaginary, or an imaginary one real. On a superlattice under 10 Å across, a low mode with * can be off by half or more, as one was in our test of HfVGe. The moments make some equivalent directions unlike. Each line is only one of those, and its indices don't say which.", "The remaining notes are on the crystal's structure and ground state.", "In its magnetic order, a distortion strains the crystal by up to 0.2%, which is averaged out in the structure that is given."]}, "run_times": {"this_property": ["r²SCAN single point, 29 runs (spin-polarised): from 19 s (8 atoms, 1,372 k-points) to 4.6 min (16 atoms, 686 k-points) on 16 vCPUs (Intel Xeon), summing to 66 min.", "phonopy, phonon spectrum and thermal properties from given force constants (4 atoms): 1 s on 4 vCPUs (AMD EPYC).", "phonopy, phonon spectrum and thermal properties from given force constants (4 atoms): 1 s on 1 vCPU (Intel Xeon).", "phonopy, phonon density of states from given force constants (4 atoms): 1 s on 1 vCPU (Intel Xeon).", "phonopy, phonon dispersion from given force constants (4 atoms): 1 s on 1 vCPU (Intel Xeon).", "Together these used 18 vCPU-hours."]}}